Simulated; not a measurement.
{"formula": "Zr2FeCo6", "space_group": "C2/m", "property": "orbital make-up of the electronic states", "method": {"name": "r²SCAN, with Löwdin's projections of the states", "program": "our DFT code", "known_error": "In our tests on 61 crystals, our DFT code and VASP agreed within 0.05 eV on a centre and 1 point on a share nine times in ten, but another choice of orbitals often changes a share by 10 to 60% of itself, and typically moves a centre by 0.1 eV, or by 0.3 for an early metal's d and 0.7 for a metal's p."}, "notes": ["Our DFT code projects the states on free atoms' orbitals, made orthogonal by Löwdin's method, and our own script averages over energy, so counts and shares are approximate.", "A shell's centre is the mean energy of the middle 80% of its filled states, over all its element's atoms, and its marks are the means around their 10% and 90% points. Its count includes its share of the bonds, so a formally empty shell has one too.", "Energies are from the Fermi level, and states are counted down to −12 eV, or −17 for Zr 4d. A shell may have gaps between its marks, so its centre is a mean and needn't be a level. Weight in a distant band can pull a mark far out, and the centre too.", "Densities of states are of both spins, and are converged to about 5%, except beside narrow peaks and in dips. Those at the Fermi level are averaged over about 0.1 eV, so beside a steep edge they take in its tail.", "The rest of the states lies in shells that aren't named, such as most elements' outer s, or in no orbital, as between the atoms. Most metals' empty p shells aren't projected on, so their neighbours' counts and shares take in part of that weight.", "The remaining notes are on the crystal's structure and ground state.", "r²SCAN puts the magnetic metals Cr, Fe and Co too low in energy beside many of their compounds, so one that has been made can seem unstable, most of all where that element is among its competing phases.", "r²SCAN can give a metal moments that are too large, or that the real one lacks, and can choose the wrong order."], "values": {"filled_shells": {"Zr 4d": {"electrons_per_atom": 3.3, "centre_eV": -2.63, "lower_mark_eV": -5.0, "upper_mark_eV": -0.5}, "Fe 3d": {"electrons_per_atom": 6.7, "centre_eV": -3.03, "lower_mark_eV": -4.9, "upper_mark_eV": -1.2}, "Co 3d": {"electrons_per_atom": 7.8, "centre_eV": -2.65, "lower_mark_eV": -4.4, "upper_mark_eV": -0.9}}, "states_at_the_fermi_level_per_eV_per_atom": 0.8, "mean_states_per_eV_per_atom_in_ranges_from_the_fermi_level": {"−1.5 to 0 eV": 0.92, "−0.3 to 0 eV": 0.87, "0 to 0.3 eV": 0.98, "0 to 1.5 eV": 1.03}, "shares_at_the_fermi_level_percent": {"Co 3d": 66, "Zr 4d": 17, "Fe 3d": 6, "the rest": 12}, "states_at_the_fermi_level_per_eV_per_atom_of_its_element": {"Zr 4d": 0.61, "Fe 3d": 0.41, "Co 3d": 0.8}}, "structure": {"cell": {"a": 4.776, "b": 8.157, "c": 6.335, "beta": 105.35}, "sites": [["Zr", "4i", 0.4048, 0, 0.7328], ["Fe", "2a", 0, 0, 0], ["Co", "4e", 0.25, 0.25, 0], ["Co", "8j", 0.1205, 0.1662, 0.3474]], "relaxed_in": "r²SCAN", "starting_structure": "a calculated one, made by putting other elements into a structure from the Materials Project or the Crystallography Open Database and relaxing it with the learned potential PET-OMat"}, "ground_state": {"method": "r²SCAN", "program": "our DFT code", "energy_above_hull_meV_per_atom": 73, "magnetic_order": "ferromagnetic"}, "notes_on_the_results": {"notes": ["Within 1.5 eV of the Fermi level the density of states, per eV and atom and averaged over about 0.1 eV, is highest (1.41) at the lower end of that range. Within 1.5 eV of the Fermi level it is lowest (0.66) at −0.85 eV."]}, "run_times": {"this_property": ["Our DFT code, r²SCAN single point with density of states (9 atoms, 486 k-points, 2,816-point k-mesh for the density of states, spin-polarised): 1.8 min on 16 vCPUs (AMD EPYC)."]}}